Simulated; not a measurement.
{"formula": "Zn3Ni4Sb2O12", "space_group": "C2/c", "property": "relaxed structure and formation energy", "method": {"name": "r²SCAN+U (U = 2.4 eV on Ni)", "program": "dft", "known_error": "On oxides and halides with a U in our tests, it missed measured formation enthalpies by 0.03 eV per atom and volumes by 1% on average. Its competing phases and elements may have used any of our builds. Put on one zero, their energies agreed within 0.13 meV per atom in nine of ten, but about one magnetic run in fifty ended in another state."}, "notes": ["A learned potential took the relaxation's first steps, and DFT finished it. No distortion of lower symmetry was looked for, except any that an order of spins or orbitals brings, so the crystal may be unstable against one.", "The values with spin–orbit coupling rest on a further run, with no atom moved and the spins started along c. All the others leave it out.", "The hull is built from a list of measured and predicted phases of these elements, in the same method. Most of those were relaxed by a learned potential and then loosely by DFT, which in a few left the potential's cell as it was.", "The energies of the metals with a U, and of O₂, F₂ and Cl₂, each have a shift that is fitted to measured formation enthalpies.", "A label such as Zn1 counts that element's sites, in the structure's order.", "The formation energy is relative to hcp Zn, Ni's fitted energy, rhombohedral Sb and O₂'s fitted energy.", "Our list of phases has no other structure of this formula, so none was compared.", "The relaxed crystal is itself among the listed phases, one from the Materials Project.", "In our tests on oxides of divalent Mn or Ni, the gap in r²SCAN with a U was mostly too narrow, by up to 1.8 eV.", "r²SCAN+U can choose the wrong magnetic order, or give one to a crystal that really has none."], "structure": {"cell": {"a": 8.542, "b": 8.547, "c": 13.334, "beta": 107.25}, "sites": [["Zn", "4e", 0, 0.8615, 0.25], ["Zn", "8f", 0.1568, 0.3587, 0.5759], ["Ni", "4a", 0, 0, 0], ["Ni", "4c", 0.25, 0.25, 0], ["Ni", "8f", 0.08, 0.2428, 0.1631], ["Sb", "8f", 0.1734, 0.4946, 0.3368], ["O", "8f", 0.0175, 0.2342, 0.0072], ["O", "8f", 0.0737, 0.4929, 0.1752], ["O", "8f", 0.0981, 0.0011, 0.1672], ["O", "8f", 0.1575, 0.2643, 0.328], ["O", "8f", 0.1762, 0.2743, 0.8362], ["O", "8f", 0.2471, 0.4975, 0.9909]], "relaxed_in": "r²SCAN+U (U = 2.4 eV on Ni)", "before_relaxation": {"source": "a calculated one from the Materials Project", "space_group": "C2/c", "cell": {"a": 8.643, "b": 8.618, "c": 13.526, "beta": 107.38}, "sites": [["Zn", "4e", 0, 0.8647, 0.25], ["Zn", "8f", 0.1576, 0.3581, 0.5754], ["Ni", "4a", 0, 0, 0], ["Ni", "4c", 0.25, 0.25, 0], ["Ni", "8f", 0.0799, 0.2461, 0.1629], ["Sb", "8f", 0.1741, 0.4973, 0.3368], ["O", "8f", 0.0181, 0.2354, 0.008], ["O", "8f", 0.0737, 0.4954, 0.1752], ["O", "8f", 0.0972, 0.0045, 0.1664], ["O", "8f", 0.1568, 0.2658, 0.3267], ["O", "8f", 0.1768, 0.2705, 0.8375], ["O", "8f", 0.2491, 0.4969, 0.991]]}}, "values": {"formation_energy_eV_per_atom": -1.551, "energy_above_hull_meV_per_atom": 0, "band_gap_eV": 1.07, "gap_is_direct": true, "least_direct_gap_eV": 1.07, "density_g_per_cm3": 6.19, "volume_Å3_per_atom": 11.07, "magnetic_order": "antiferromagnetic", "kind_of_order_is_decided_in_this_method": true, "net_moment_μB_per_formula_unit": 0.0, "formation_energy_with_spin_orbit_eV_per_atom": -1.547, "band_gap_with_spin_orbit_eV": 1.07, "dimensions_of_bonding": 3, "is_polar": false, "nearest_neighbours_Å": {"Zn–O": 1.9, "Sb–O": 1.96, "Ni–O": 1.99}, "neighbours": {"Zn1 and Zn2": "4 O at 1.90 to 2.10 Å [ZnO₄ tetrahedron, uneven bonds, angles 104 to 114°]", "Ni1, Ni2 and Ni3": "6 O at 1.99 to 2.15 Å [NiO₆ octahedron, angles 81 to 99°]", "Sb": "6 O at 1.96 to 2.07 Å [SbO₆ octahedron, angles 80 to 95°]", "O1": "1 Zn at 1.90 Å and 3 Ni (1 at 1.99, 1 at 2.01 and 1 at 2.02 Å)", "O2": "2 Sb at 2.07 Å, 1 Zn at 2.10 Å and 1 Ni at 2.15 Å", "O3, O4, O5 and O6": "1 Sb at 1.96 to 1.98 Å, 1 Zn at 1.97 to 2.01 Å and 2 Ni at 2.07 to 2.14 Å"}, "shortest_distances_of_other_pairs_Å": {"Ni–Ni": 2.94, "Ni–Sb": 2.99, "Sb–Sb": 3.17, "Zn–Ni": 3.38, "Zn–Sb": 3.4, "Zn–Zn": 3.46}, "lowest_mixture_of_other_formulas": [{"formula": "NiSb2O6", "space_group": "P4_2/mnm", "share_of_atoms": 0.429, "formation_energy_eV_per_atom": -1.619, "structure_is_from": "the Materials Project"}, {"formula": "NiO", "space_group": "Fm-3m", "share_of_atoms": 0.286, "formation_energy_eV_per_atom": -1.234, "structure_is_from": "the Materials Project"}, {"formula": "ZnO", "space_group": "P6_3mc", "share_of_atoms": 0.286, "formation_energy_eV_per_atom": -1.71, "structure_is_from": "the Materials Project"}], "energy_above_that_mixture_meV_per_atom": -16}, "notes_on_the_results": {"notes": ["Through its 4 O, each Zn shares corners with 8 Ni and 4 Sb. Through their 6 O, Ni1 and Ni2 each share edges with 4 Ni and 2 Sb, and corners with 6 Zn. Through its 6 O, Ni3 shares edges with 3 Ni and 3 Sb, and corners with 6 Zn. Through its 6 O, Sb shares edges with 5 Ni and 1 Sb, and corners with 6 Zn.", "Occupations of the d shells' natural orbitals, out of 1 for each spin, with U = 2.4 eV on Ni: Ni1, majority 1.00 × 4, 0.99 and minority 1.00 × 2, 0.99, 0.17, 0.12; Ni2, majority 1.00 × 4, 0.99 and minority 1.00 × 2, 0.99, 0.17, 0.12; Ni3, majority 1.00 × 5 and minority 1.00 × 2, 0.99, 0.17, 0.13.", "The band gap is direct, at Γ. The valence bands are as high at the zone-boundary point k = (0, 0, 0.5), to within 0.01 eV. Here k is in the reciprocal axes of the conventional cell."]}, "run_times": {"relaxation_and_ground_state": ["The learned potential PET-OMat, first guess at the structure, which DFT may not use (42 atoms): 8 s on 4 vCPUs (Intel Xeon).", "r²SCAN+U single point, 4 runs (42 atoms, spin-polarised): from 20 s (24 k-points) to 2.0 min (96 k-points) on 16 vCPUs, summing to 5.2 min.", "r²SCAN+U relaxation (42 atoms, 48 k-points, spin-polarised, 5 steps): 5 s on one H100 GPU.", "r²SCAN+U single point (42 atoms, 24 k-points, light settings): 29 s on 4 vCPUs (AMD EPYC).", "r²SCAN+U single point, 50 runs (spin-polarised, light settings): from 13 s (42 atoms, 24 k-points) to 30 s (84 atoms, 12 k-points) on 16 vCPUs (AMD EPYC), summing to 17 min.", "r²SCAN+U single point with band energies (42 atoms, 96 k-points, bands at 86 k-points, spin-polarised): 96 s on 16 vCPUs (AMD EPYC).", "r²SCAN+U single point with band energies (42 atoms, 96 k-points, bands at 14 k-points, spin-polarised): 5 s on one H100 GPU.", "r²SCAN+U single point with band energies (42 atoms, 18 k-points, bands at 16 k-points, spin-polarised): 23 s on 16 vCPUs (AMD EPYC).", "r²SCAN+U+SOC single point with band energies (42 atoms, 18 k-points, bands at 16 k-points): 41 s on one H100 GPU.", "Together these used 6.4 vCPU-hours and 52 s of an H100."]}}